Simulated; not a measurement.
{"material": "amorphous Si₂₇Ge₁₃Te₆₀", "family": "selector and phase-change alloys", "design": {"base": "Te", "second": "Si", "second_percent": 27, "third": "Ge", "third_percent": 13, "fourth": null, "fourth_percent": 0}, "nominal_atomic_percent": {"Ge": 13.0, "Si": 27.0, "Te": 60.0}, "method": "One cell of this glass, which learned potentials quenched from the melt and DFT then relaxed. One cell's values scatter about the glass's. The melts were cooled under a load, which was chosen to bring six trial glasses near their measured densities. So fast a quench leaves more disorder than a real glass has, and the composition may really crystallise or unmix. VASP then calculated the cells in r²SCAN+rVV10 at one k-point, without spin. A cell counts as relaxed if no force is over 0.15 eV/Å. A learned potential proposes how the ions follow a strain or a field, and directions in which it slides are pinned. That can leave one cell's modulus a fifth too high. The moduli are Voigt's averages, an upper bound. Neighbours are counted within 0.4 Å of the sum of their covalent radii but not across four-membered rings, and their means are over the atoms. The mean bond length averages each kind of bond's median. The formation energy is from the elements' crystals and molecules, whose runs had their own cutoff and k-meshes, with no correction. The electrons' responses are plain r²SCAN's. The spectrum is of independent electrons on a finer mesh, with the empty bands raised by HSE06's shift. Tauc's line is fitted where α is 100,000 to 400,000 per cm. The index is at 1550 nm, from that spectrum alone. The index leaves out the defects' absorption, below the Tauc gap or under 0.25 eV in r²SCAN. A nearly gapless cell's index can be a fifth from the others'.", "check_against_measurements": {"summary": "Against measurements on chalcogenide films and glasses, this method's mean error, and its root-mean-square error in a change, were: density 3% low and 4% (32 cases, and 1 with no value); Young's modulus 14% low and 20% (32 cases); index 7% high and 11% (18 cases); dielectric constant κ 4% high and 24% (8 cases, and 2 with no value); Tauc gap 22% low and 29% (27 cases). Over amorphous materials of all sorts, they were 1% high and 2% for 50 bond lengths, and 1% high and 13% for 53 coordination numbers. Between like materials the Tauc gap did no better than predicting no change. There were too few cases to judge dielectric constant κ. No formation energy or thermal conductivity was compared.", "properties": {"density": {"bar": "met", "least_change_taken_as_resolved": "10%"}, "Young's modulus": {"bar": "missed, with an error in a change of 20%, against a bar of 13% and 44% for predicting no change", "least_change_taken_as_resolved": "22%"}, "refractive index": {"bar": "missed, with an error in a change of 11%, against a bar of 3.5% and 22% for predicting no change", "least_change_taken_as_resolved": "13%"}, "mean bond length": {"bar": "missed, with an error in a change of 2.7% among films, against a bar of 2% and 22% for predicting no change", "least_change_taken_as_resolved": "4%"}, "mean coordination number": {"bar": "missed, with an error in a change of 13% (15% among films), against a bar of 10% and 69% for predicting no change", "least_change_taken_as_resolved": "17%"}}, "failed": {"Tauc gap, between like materials": "an error in a change of 29%, against a bar of 9% and 24% for predicting no change"}}, "atoms_in_the_cell": {"Ge": 13, "Si": 27, "Te": 60}, "density_g_per_cm3": 4.553, "youngs_modulus_gpa": 21.415, "mean_coordination": 2.8, "mean_bond_length_angstrom": 2.549, "formation_energy_ev_per_atom": 0.02, "static_dielectric_constant": 11.897, "refractive_index": 3.223, "tauc_gap_ev": 1.158, "bulk_modulus_gpa": 14.772, "shear_modulus_gpa": 8.509, "electronic_dielectric_constant": 9.37, "hse06_gap_between_levels_at_gamma_ev": 0.669, "failures": [], "structure_from_the_learned_potential": {"cubic_cell_side_angstrom": 15.05, "positions_angstrom": {"Ge": [[12.733, 14.448, 5.746], [1.24, 11.755, 9.36], [8.415, 1.655, 5.325], [11.785, 5.713, 14.683], [2.444, 2.236, 7.601], [12.049, 12.897, 7.574], [3.978, 6.01, 7.67], [12.685, 6.323, 3.298], [12.36, 8.397, 4.615], [6.211, 4.892, 13.458], [14.523, 4.374, 7.397], [13.559, 14.463, 3.346], [13.817, 2.188, 10.2]], "Si": [[4.366, 9.575, 10.714], [10.005, 1.228, 8.275], [11.31, 7.869, 13.664], [6.447, 11.075, 3.915], [3.95, 7.833, 13.951], [3.68, 10.568, 6.663], [5.074, 7.603, 4.742], [5.568, 3.736, 4.935], [4.314, 10.962, 0.624], [11.48, 8.572, 10.349], [5.146, 1.619, 3.935], [11.526, 3.468, 13.631], [6.189, 8.438, 13.515], [11.808, 14.996, 14.838], [6.328, 4.472, 10.975], [11.092, 11.348, 13.253], [2.127, 0.371, 3.836], [14.155, 5.793, 0.054], [12.706, 7.292, 6.695], [4.048, 13.166, 12.584], [13.58, 2.673, 12.699], [0.457, 1.727, 4.765], [13.381, 8.889, 13.097], [2.864, 14.923, 11.591], [10.06, 3.191, 9.701], [10.198, 10.846, 4.732], [5.342, 1.394, 13.333]], "Te": [[13.941, 8.139, 10.769], [11.913, 13.356, 1.691], [10.703, 8.074, 8.021], [10.057, 6.996, 11.687], [11.352, 14.57, 9.523], [6.685, 2.775, 14.908], [0.887, 13.372, 3.046], [6.651, 8.717, 3.111], [7.671, 0.531, 7.576], [10.057, 13.656, 13.521], [11.082, 1.572, 5.889], [4.23, 0.652, 9.609], [12.684, 10.964, 4.203], [14.928, 5.334, 2.418], [3.187, 8.949, 8.581], [12.045, 5.106, 5.528], [4.697, 12.049, 10.413], [3.463, 1.619, 2.058], [13.67, 11.178, 8.61], [2.538, 12.236, 14.347], [2.471, 8.808, 12.177], [6.308, 7.166, 6.857], [6.11, 14.105, 13.716], [4.468, 5.471, 3.474], [6.408, 1.842, 10.983], [2.915, 8.947, 4.883], [4.937, 3.432, 7.377], [6.661, 8.521, 11.048], [9.716, 2.414, 12.099], [9.72, 11.918, 6.986], [9.771, 8.367, 4.511], [10.406, 10.842, 10.861], [15.019, 7.051, 7.473], [1.494, 3.88, 5.466], [10.244, 9.686, 0.004], [6.578, 10.7, 14.556], [7.331, 0.568, 3.224], [12.255, 4.392, 9.594], [14.058, 0.404, 13.837], [2.853, 1.776, 13.247], [3.973, 0.025, 5.559], [7.642, 6.717, 14.642], [1.029, 3.701, 9.619], [13.752, 1.982, 2.987], [2.041, 12.44, 6.86], [0.235, 4.486, 13.297], [13.595, 11.394, 13.352], [4.639, 12.393, 2.678], [10.778, 2.1, 0.595], [3.346, 8.703, 1.177], [10.602, 5.618, 1.91], [14.89, 8.196, 14.97], [3.742, 5.35, 14.168], [8.65, 12.082, 3.131], [14.72, 0.602, 6.906], [6.087, 11.408, 6.403], [8.04, 4.229, 5.202], [0.748, 14.316, 10.469], [4.153, 5.489, 10.343], [8.152, 4.862, 9.223]]}}, "structure_relaxed_by_dft": {"cubic_cell_side_angstrom": 15.056, "positions_angstrom": {"Ge": [[12.721, 14.379, 5.713], [1.283, 11.842, 9.428], [8.422, 1.672, 5.153], [11.818, 5.576, 14.753], [2.446, 2.164, 7.634], [12.07, 12.895, 7.654], [3.914, 6.012, 7.597], [12.732, 6.235, 3.393], [12.374, 8.357, 4.685], [6.199, 4.97, 13.365], [14.558, 4.279, 7.445], [13.582, 14.499, 3.314], [13.809, 2.062, 10.195]], "Si": [[4.368, 9.656, 10.724], [9.926, 1.243, 8.199], [11.341, 7.75, 13.766], [6.46, 11.194, 3.944], [3.971, 7.964, 13.97], [3.68, 10.657, 6.694], [5.069, 7.693, 4.778], [5.523, 3.776, 4.892], [4.373, 11.089, 0.616], [11.448, 8.447, 10.432], [5.133, 1.693, 3.806], [11.526, 3.355, 13.626], [6.219, 8.54, 13.547], [11.814, 14.875, 14.843], [6.304, 4.521, 10.872], [11.097, 11.211, 13.325], [2.083, 0.391, 3.832], [14.194, 5.652, 0.083], [12.765, 7.241, 6.775], [4.068, 13.3, 12.554], [13.554, 2.539, 12.687], [0.426, 1.759, 4.747], [13.399, 8.754, 13.151], [2.91, 15.024, 11.471], [9.99, 3.195, 9.669], [10.158, 10.809, 4.816], [5.42, 1.455, 13.23]], "Te": [[13.929, 8.052, 10.797], [11.962, 13.272, 1.713], [10.723, 8.0, 8.082], [10.043, 6.871, 11.809], [11.251, 14.627, 9.516], [6.63, 2.88, 14.873], [0.877, 13.362, 3.062], [6.679, 8.818, 3.175], [7.636, 0.478, 7.347], [10.081, 13.525, 13.523], [11.052, 1.552, 5.825], [4.329, 0.59, 9.467], [12.654, 10.93, 4.339], [14.976, 5.254, 2.463], [3.214, 9.013, 8.584], [12.061, 5.062, 5.654], [4.681, 12.13, 10.391], [3.32, 1.721, 2.043], [13.708, 11.261, 8.812], [2.588, 12.337, 14.326], [2.464, 8.892, 12.186], [6.269, 7.225, 6.9], [6.176, 14.179, 13.655], [4.416, 5.58, 3.498], [6.479, 1.891, 10.883], [2.892, 9.031, 4.915], [4.898, 3.454, 7.346], [6.651, 8.595, 11.073], [9.635, 2.454, 12.1], [9.755, 11.83, 7.108], [9.77, 8.324, 4.468], [10.406, 10.74, 10.943], [0.03, 6.97, 7.554], [1.52, 3.864, 5.488], [10.266, 9.562, 0.099], [6.666, 10.774, 14.645], [7.324, 0.71, 2.984], [12.221, 4.309, 9.609], [14.072, 0.311, 13.897], [2.965, 1.941, 13.047], [4.026, 0.073, 5.449], [7.607, 6.752, 14.648], [1.066, 3.533, 9.684], [13.804, 2.006, 2.887], [2.056, 12.531, 6.904], [0.17, 4.372, 13.248], [13.596, 11.264, 13.426], [4.664, 12.515, 2.672], [10.734, 1.954, 0.559], [3.387, 8.843, 1.184], [10.681, 5.41, 2.003], [14.976, 8.035, 14.958], [3.739, 5.481, 14.129], [8.674, 12.203, 3.26], [14.544, 0.762, 6.903], [6.077, 11.509, 6.423], [7.993, 4.25, 5.182], [0.734, 14.374, 10.46], [4.124, 5.542, 10.275], [8.175, 4.995, 9.217]]}}, "run_times": ["melt and quench on a learned NEP in LAMMPS, and an anneal on PET-MAD-S 1.6, 6 runs (100 atoms): 652 to 1,176 s each on 4 vCPUs (AMD EPYC, Intel Xeon).", "r²SCAN+rVV10 relaxation in VASP, 6 runs (100 atoms): 443 to 1,436 s each on 16 vCPUs (AMD EPYC, Intel Xeon).", "r²SCAN response to a field in VASP, 4 runs (100 atoms): 1,591 to 2,478 s each on 16 vCPUs (AMD EPYC, Intel Xeon).", "r²SCAN+rVV10 force constants in VASP, 4 runs (100 atoms): 317 to 738 s each on 16 vCPUs (AMD EPYC, Intel Xeon).", "r²SCAN+rVV10 elastic constants in VASP, 6 runs (100 atoms): 763 to 1,508 s each on 16 vCPUs (AMD EPYC, Intel Xeon).", "HSE06 levels in VASP, 4 runs (100 atoms): 114 to 139 s each on 16 vCPUs (AMD EPYC).", "r²SCAN optical spectrum in VASP, 4 runs (100 atoms): 470 to 736 s each on 16 vCPUs (AMD EPYC, Intel Xeon)."]}